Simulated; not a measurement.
{"formula": "Sr2AgAu3Ge4", "space_group": "P-4m2", "property": "Mössbauer parameters", "of": {"nucleus": "197Au"}, "method": {"name": "r²SCAN", "program": "dft", "known_error": "Those of linear gold(I) were 11 to 38% too small, and those of square-planar gold(III) up to 1.9 mm/s off, most of all where the measured one is near zero."}, "notes": ["Spin–orbit coupling is left out, which can move the gradients at and beside Au. In our tests it moved some heavy elements' by next to nothing, and Bi's in Bi₂Se₃ by over half.", "The line was fitted to shifts from −1.47 to +2.45 mm/s, so one outside that range may be further off."], "values": {"sites": {"Au1": {"isomer_shift_mm_per_s": null, "quadrupole_splitting_mm_per_s": -0.39, "Vzz_1e21_V_per_m2": -3.63, "asymmetry": 0, "Vzz_axis": "along c"}, "Au2": {"isomer_shift_mm_per_s": null, "quadrupole_splitting_mm_per_s": -0.56, "Vzz_1e21_V_per_m2": -5.24, "asymmetry": 0.15, "Vzz_axis": "along c (towards a neighbouring Ge)"}}}, "structure": {"cell": {"a": 4.476, "c": 10.741}, "sites": [["Sr", "2g", 0, 0.5, 0.2475], ["Ag", "1a", 0, 0, 0], ["Au", "1b", 0.5, 0.5, 0], ["Au", "2g", 0, 0.5, 0.6297], ["Ge", "1c", 0.5, 0.5, 0.5], ["Ge", "1d", 0, 0, 0.5], ["Ge", "2g", 0, 0.5, 0.8665]], "relaxed_in": "r²SCAN", "starting_structure": "a calculated one from the Alexandria database"}, "ground_state": {"method": "r²SCAN", "program": "dft", "energy_above_hull_meV_per_atom": 17, "magnetic_order": "none"}, "notes_on_the_results": {"notes": ["The parameters are for atoms at rest. Velocities are for the γ ray of 77.3 keV. The splitting has the sign of eQVzz, for the ground level's tabulated quadrupole moment Q of +547 mb (Stone, IAEA, INDC(NDS)-0833, 2021). A site's number counts its element's sites in the structure's order.", "At Au1 the isomer shift comes out as +2.48 mm/s.", "At Au2 the isomer shift comes out as +3.76 mm/s.", "By Löwdin's projections in the DFT code, Au1's d orbitals hold 9.60 electrons, and dxy + dx²−y² − (dxz + dyz)/2 − dz² is +0.02, with z along the axis of Vzz; Au2's d orbitals hold 9.53 electrons, and dxy + dx²−y² − (dxz + dyz)/2 − dz² is 0.00, with z along the axis of Vzz. These counts move charge from anions to cations, so they compare only between sites with like neighbours, and to about 0.03 electron. A positive imbalance makes Vzz more positive, but uneven p orbitals, which aren't counted, often outweigh it.", "The isomer shift is against a source in Pt, from the density at the nucleus by a straight line that is fitted to the measured shifts of 12 sites. It misses those by nearly a fifth of their range, so the shift isn't given as a value."]}, "run_times": {"this_property": ["r²SCAN single point with electric field gradients (10 atoms, 1,960 k-points): 4.4 min on 4 vCPUs (Intel Xeon).", "r²SCAN single point with electric field gradients on a coarser k-mesh as a check (10 atoms, 800 k-points): 1.9 min on 4 vCPUs (Intel Xeon).", "r²SCAN single point (10 atoms, 384 k-points): 31 s on 4 vCPUs (AMD EPYC).", "Together these used 27 vCPU-minutes."]}}